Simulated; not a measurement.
{"formula": "HfCuAl", "space_group": "Imma", "property": "phonon-limited electrical resistivity", "method": {"name": "An attempt at harmonic phonons and their coupling to the electrons by linear response in r²SCAN, without spin–orbit coupling, and then at the Boltzmann equation, whose result our own script scales to the converged plasma energy", "program": "dft", "known_error": "In our tests it gave 0.35 to 1.6 times the measured resistivities of 37 compounds, and typically 0.85 times."}, "notes": ["The remaining notes are on the crystal's structure and ground state.", "r²SCAN can give a metal moments that are too large, or that the real one lacks, and can choose the wrong order."], "caution": "Some of these results are doubtful; see the notes after them.", "structure": {"cell": {"a": 5.102, "b": 5.198, "c": 7.147}, "sites": [["Hf", "4e", 0, 0.25, 0.625], ["Cu", "4c", 0.25, 0.25, 0.25], ["Al", "4a", 0, 0, 0]], "relaxed_in": "r²SCAN", "starting_structure": "a guess, made by putting other elements into another crystal's structure, and relaxing or resizing it with learned potentials"}, "values": {"resistivity_300K_microohm_cm": null}, "ground_state": {"method": "r²SCAN", "program": "dft", "energy_above_hull_meV_per_atom": 38, "magnetic_order": "ferromagnetic"}, "notes_on_the_results": {"notes": ["No value is given. The ground state has moments, which a run in PBEsol didn't keep, and this calculation is of the crystal without them.", "The run's numbers follow all the same. They may be far off.", "The DFT code relaxed the crystal again in r²SCAN, where its volume is 0.2% smaller. Linear response gave its harmonic phonons and their coupling to the electrons, on a mesh that stands for a supercell 12 Å wide. The electrons' smearing of 0.4 eV, with which the phonons were calculated, can hide a weak charge-density wave. For the sums over the Fermi surface, the phonons and their coupling were interpolated onto a much denser mesh.", "By the Boltzmann equation, phonons give a perfect crystal 41.4 μΩ cm at 300 K, as the inverse of its mean conductivity. It is 34.2 along a, 46.2 along b and 46.5 along c.", "Carriers, in r²SCAN: a plasma energy of 4.12 eV, 1.08 states per eV per atom at the Fermi level, and a root mean square speed of 0.31 × 10⁶ m/s. The plasma energy is a root mean square over directions. It is 4.49 along a, 3.94 along b and 3.91 along c. The density of states is averaged over much less than 0.1 eV, and a mean over that range differs from it.", "Scattering: λ = 0.54, and λ_tr = 0.69 with each collision counted by how much it turns the current. Half of λ_tr comes from phonons under 13.1 meV. The lifetime, by Drude's formula, is 6.94 fs.", "In μΩ cm, the resistivity is 1207 λ_tr over the square of the plasma energy in eV, times 0.97 for how fully 300 K excites the phonons, and times 0.87 for the rest: the current favours the states that scatter least, and the bands change within kT of the Fermi level. With only the temperature and the phonons' excitation changed, as in Ziman's formula, it rises by 0.356% per K at 300 K, and falls to 7.45 μΩ cm at 77 K, where that formula errs high. Half of the resistivity at 77 K comes from phonons under 12.3 meV.", "The mean free path, weighted by the current, is 3.03 nm. A square wire 8 nm wide along a, the best of three directions at right angles, would have 43.2 μΩ cm, if its walls scatter every electron diffusely. Wires in other directions may differ: in our two tests on cubic metals, they gave up to 7% more in NiAl, and about twice as much in ReO₃.", "By Drude's formula, the resistivity is scaled from the plasma energy on the Fermi surface's mesh to the converged one. The mean free path isn't scaled, and its change with the mesh isn't given. With an eighth of the points on the mesh for the Fermi surface, the resistivity comes out within 1%, and the wire's differs by under 1%. The density of states on the mesh for the Fermi surface is 4% above the converged one, so λ is probably about as much too high. The figure that is given for the states at the Fermi level is the converged one, and not the mesh's. The phonons' own mesh wasn't refined. At q = (0, 0.5, 0.5) and q = (0.5, 0, 0.5) in the reciprocal axes of the cell that is given, where a distortion would double the primitive cell, the phonons are merely interpolated, so an instability there could be missed.", "The remaining notes are on the crystal's structure and ground state.", "The crystal lies 38 meV per atom above another structure of this formula, one from Alexandria in space group P-62m."]}, "run_times": {"this_property": ["r²SCAN single point, 2 runs (6 atoms): 5 s (5×5×5 k-mesh) and 25 s (10×10×10 k-mesh) on 4 vCPUs (Intel Xeon).", "r²SCAN relaxation (6 atoms, 432 k-points, 5 steps): 16 s on 4 vCPUs (Intel Xeon).", "r²SCAN DFPT electron–phonon coupling with its ground state, Boltzmann resistivity and Eliashberg equations (6 atoms, 432 k-points, 16-point q-mesh, 8,192-point fine k- and q-mesh): 34 min on 60 vCPUs (Intel Xeon).", "Together these used 34 vCPU-hours."]}}